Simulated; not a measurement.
{"formula": "BiCrO4F", "space_group": "C2/m", "property": "spin–orbit splittings at the band edges", "method": {"name": "r²SCAN with spin–orbit coupling", "program": "dft", "known_error": "In our tests on 11 semiconductors with no atom heavier than tellurium, r²SCAN's split-off energies were typically 5% under the measured ones (in Carrier and Wei, arXiv:cond-mat/0403409), while its gaps are usually too narrow, and its spin splittings have had only one test against measurement (Sakano et al., arXiv:1205.3005)."}, "notes": ["The bands, and so the gap, were made self-consistent with spin–orbit coupling, with no atom moved.", "The crystal has an inversion, which with time reversal keeps every level twofold, so no band's spins are split.", "Coordinates of k are in the reciprocal axes of the conventional cell."], "structure": {"cell": {"a": 9.503, "b": 7.255, "c": 6.776, "beta": 106.58}, "sites": [["Bi", "4i", 0.2037, 0, 0.1262], ["Cr", "4i", 0.3495, 0, 0.7166], ["O", "4i", 0.2476, 0, 0.4778], ["O", "4i", 0.4801, 0, 0.2741], ["O", "8j", 0.1885, 0.3193, 0.1558], ["F", "4i", 0.0143, 0, 0.8213]], "relaxed_in": "r²SCAN", "starting_structure": "a calculated one from the Alexandria database"}, "values": {"r²SCAN_gap_without_the_coupling_eV": 2.46, "r²SCAN_gap_with_the_coupling_eV": 2.39, "valence_top_at": "near k = (0.42, 0, 0.21)", "conduction_bottom_at": "zone-boundary point k = (1, 0, −0.5)", "valence_spin_splitting_meV": 0, "valence_spin_splitting_coefficient_α_eV_Å": 0, "conduction_spin_splitting_meV": 0, "conduction_spin_splitting_coefficient_α_eV_Å": 0}, "ground_state": {"method": "r²SCAN", "program": "dft", "energy_above_hull_meV_per_atom": 0, "magnetic_order": "none"}, "notes_on_the_results": {"notes": ["Without the coupling, neither edge is a threefold level that lies clear of the other bands, so no split-off energy is given.", "The remaining notes are on the crystal's structure and ground state.", "Without spin–orbit coupling, a wide gap in r²SCAN of an oxide of Bi is typically within about 10% of the measured edge of absorption."]}, "run_times": {"this_property": ["r²SCAN+SOC single point with band energies (14 atoms, 48 k-points, with a search for the band edges over many further k-points): 13 s on 16 vCPUs (AMD EPYC)."]}}